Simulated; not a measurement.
{"formula": "VPt4", "space_group": "I4/m", "property": "a calculation that gave no result", "of": {"calculation": "the spins' linear response", "settings": {"transition": "Néel", "functional": "r2SCAN"}}, "method": {"name": "the spins' linear response, for the crystal as relaxed in r²SCAN", "program": "dft"}, "notes": ["The remaining notes are on the crystal's structure and ground state.", "r²SCAN can give a metal moments that are too large, or that the real one lacks, and can choose the wrong order."], "caution": "The crystal's structure or ground state is in some doubt; see the notes after the results.", "structure": {"cell": {"a": 6.188, "c": 3.874}, "sites": [["V", "2a", 0, 0, 0], ["Pt", "8h", 0.2047, 0.3978, 0]], "relaxed_in": "r²SCAN", "starting_structure": "a calculated one from the Alexandria database"}, "ground_state": {"method": "r²SCAN", "program": "dft", "energy_above_hull_meV_per_atom": 51, "magnetic_order": "antiferromagnetic"}, "notes_on_the_results": {"notes": ["The calculation in r²SCAN gave no ordering temperature. The response couldn't be completed, as happens where a moment dies on the finer mesh or the state is unstable, so there are no values.", "The remaining notes are on the crystal's structure and ground state.", "A further run with spin–orbit coupling ended with markedly other moments than the ground state's, which may or may not be the coupling's doing."]}, "run_times": {"this_calculation": ["r²SCAN single point (10 atoms, 90 k-points, spin-polarised, light settings): 7 s on 4 vCPUs (AMD EPYC).", "r²SCAN single point with exchange couplings, stopped by an error (10 atoms, 686 k-points, spin-polarised): 50 s on 16 vCPUs (AMD EPYC).", "Together these used 14 vCPU-minutes."]}}